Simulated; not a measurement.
{"material": "amorphous GeSe₄", "nominal_atomic_percent": {"Ge": 20.0, "Se": 80.0}, "how_its_cells_were_made": "A learned potential (a NEP) cooled 6 melts of about 100 atoms (starting temperature 1200 K) at 0.7 K/ps, under 0.3 GPa, and another, PET-MAD, annealed them. VASP, in r²SCAN+rVV10 without spin, then relaxed each glass's atoms and volume at 0 K. The melts were cooled under a load, which was chosen to bring six trial glasses near their measured densities. So fast a quench leaves more disorder than a real glass has, and the composition may really crystallise or unmix.", "cell": "Number 5 of 6. One cell's values scatter about the glass's.", "atoms_in_the_cell": {"Ge": 20, "Se": 80}, "structure": {"method": "A learned potential's quench, last relaxed in r²SCAN+rVV10 by our DFT code.", "cubic_cell_side_angstrom": 14.608, "positions_angstrom": {"Ge": [[10.5, 6.2, 1.02], [7.63, 1.45, 4.63], [10.87, 1.29, 9.9], [13.56, 2.04, 13.87], [8.02, 0.75, 1.26], [12.0, 7.35, 11.35], [8.2, 2.77, 7.85], [8.88, 14.52, 12.49], [1.62, 2.41, 5.82], [13.48, 13.69, 1.04], [10.53, 10.12, 5.37], [5.31, 6.51, 13.68], [5.82, 5.4, 7.78], [3.84, 7.44, 1.94], [2.56, 14.11, 7.91], [5.36, 7.59, 10.85], [4.6, 11.21, 11.07], [1.01, 12.37, 10.29], [11.54, 8.22, 8.17], [1.01, 1.47, 2.27]], "Se": [[12.95, 14.4, 13.45], [10.83, 5.46, 10.49], [6.32, 10.63, 2.83], [9.08, 7.94, 0.26], [10.7, 9.42, 14.02], [2.76, 9.55, 1.85], [2.57, 3.88, 7.42], [13.19, 11.28, 3.5], [7.87, 3.61, 5.64], [10.56, 2.63, 7.98], [5.59, 1.55, 3.44], [13.86, 5.56, 2.47], [1.2, 2.28, 0.05], [11.89, 8.21, 5.82], [2.4, 10.44, 10.54], [4.17, 6.39, 9.17], [6.88, 0.81, 7.99], [1.0, 9.97, 5.18], [4.78, 3.73, 6.42], [11.08, 4.72, 13.85], [1.99, 14.23, 11.42], [8.53, 11.18, 2.43], [9.54, 13.95, 0.08], [13.98, 10.78, 13.11], [4.53, 11.5, 13.44], [3.65, 7.71, 12.49], [10.83, 10.44, 8.67], [0.5, 12.91, 8.05], [1.8, 3.27, 3.59], [5.98, 7.77, 0.98], [13.22, 1.23, 10.33], [9.91, 12.75, 11.31], [13.39, 6.95, 13.23], [7.03, 6.37, 12.06], [2.84, 11.38, 5.28], [13.97, 2.18, 6.49], [2.11, 13.99, 2.68], [1.49, 6.92, 7.06], [7.25, 4.3, 9.36], [0.64, 8.6, 1.67], [6.75, 7.21, 6.44], [8.01, 14.35, 6.25], [10.13, 13.77, 9.21], [10.48, 9.18, 11.71], [6.51, 14.53, 12.7], [9.69, 9.31, 3.29], [11.99, 11.92, 1.56], [9.41, 1.11, 3.14], [14.08, 5.82, 6.38], [0.36, 8.68, 12.71], [13.33, 0.85, 2.64], [4.07, 6.31, 4.02], [6.22, 9.69, 10.18], [9.0, 10.43, 7.17], [9.57, 2.05, 11.74], [13.43, 7.9, 9.53], [13.46, 11.63, 10.98], [2.48, 5.96, 0.61], [7.4, 4.47, 1.54], [2.95, 0.45, 5.78], [0.54, 7.14, 3.63], [12.18, 7.28, 2.28], [2.44, 1.13, 9.63], [6.02, 14.32, 2.02], [9.41, 4.94, 2.67], [13.91, 4.03, 7.93], [4.38, 12.57, 7.97], [4.54, 9.74, 5.74], [6.41, 6.44, 4.27], [11.95, 3.04, 0.75], [1.14, 12.94, 0.81], [6.21, 11.21, 5.16], [6.64, 12.4, 13.83], [13.55, 3.09, 11.71], [11.84, 12.11, 5.22], [5.39, 13.19, 10.01], [4.28, 4.56, 14.6], [0.82, 9.13, 7.38], [7.68, 2.74, 14.59], [9.77, 6.7, 8.79]]}}, "density": {"method": "The volume that VASP's r²SCAN+rVV10 gave after the learned potential's quench.", "known_error": "It was about 4% under the measured density in 32 chalcogenide glasses and films.", "g_per_cm3": 4.14}, "thermal_conductivity": {"method": "Calculated by the harmonic theory of Allen and Feldman, in r²SCAN+rVV10 without spin, by our plane-wave PAW DFT code. That relaxed the cell's atoms again at its volume, to 0.003 eV/Å, and found its force constants by perturbation theory, at 300 eV and Γ. They were interpolated to 4×4×4 wavevectors, with the long-ranged forces of the Born charges. A mode's diffusivity sums its couplings to the others by the heat flux, and we gave that sum's delta function a Gaussian's standard deviation of 0.38 meV, which is four spacings of the lower half of the modes. The modes have Bose–Einstein statistics, and the structure is frozen at every temperature. Anharmonicity, the long free paths of sound waves, any electrons' heat and a film's interfaces are left out.", "known_error": "It usually reads low, and it failed its check on changes. For about 35 chalcogenide glasses and films at room temperature, it gave a median of about 0.75 of the measured value, and 0.6 to 1.15 for eight in ten. Most bulk selenides read about 0.7, as did Ge₂Sb₂Te₅, the best-measured film, while one laboratory's films and two Te-rich glasses mostly read high. It followed the changes among bulk Ge–Ga–Se glasses, but among like tellurides it did worse than assuming none. Other temperatures are unchecked, and many such glasses soften or crystallise below 600 K.", "at_300_k_w_per_m_k": 0.127, "along_x_y_and_z_at_300_k_w_per_m_k": [0.106, 0.115, 0.161], "by_temperature_w_per_m_k": {"100 K": 0.114, "150 K": 0.121, "200 K": 0.125, "250 K": 0.126, "300 K": 0.127, "400 K": 0.129, "500 K": 0.129, "600 K": 0.129}}, "dielectric_response": {"method": "Perturbation theory in r²SCAN+rVV10 by our DFT code, on one shifted k-point, with the ions' part from the harmonic modes at Γ. One soft mode can dominate that part in a cell.", "known_error": "These weren't checked against measurements, and defect levels in a quenched cell's gap can inflate them. In 99 chalcogenide cells the electronic constant was a median 6% above that of a method in VASP, and the static one 9%.", "electronic_dielectric_constant": 6.31, "static_dielectric_constant": 7.9, "mean_born_charges_e": {"Ge": 2.32, "Se": -0.58}}, "run_times": ["r²SCAN+rVV10 relaxation, perturbation theory with a field and Allen–Feldman sums in our DFT code (100 atoms): 1,161 s on 16 vCPUs (AMD EPYC)."]}